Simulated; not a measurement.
{"formula": "Sc2GeTe4", "space_group": "C2/m", "property": "point defect", "of": {"defect": "Ge on Te's site", "site": ["Te", "4i", 0.3653, 0, 0.0242]}, "method": {"name": "HSE06 supercell at one k-point, with the atoms held where r²SCAN+rVV10 left them after a search in PBEsol, and corrected for its size", "program": "VASP 6.6.1, with our DFT code for the band gap and the permittivities, and pydefect 0.10.1 for the correction"}, "notes": ["Charges from +2 to −2 were calculated, in a supercell of 56 atoms whose images lie 11.0 Å apart. There, at one mean-value k-point, away from Γ, VASP relaxed 17 defect structures with PBEsol, and then, with r²SCAN+rVV10, the best at each charge that the defect held. A relaxation stops, often at its first step in the second functional, once it is predicted to gain under 4 meV more in the first or 8 meV in the second, and that gain is counted. One that runs out of steps may have up to 50 meV left. The size correction (after Kumagai and Oba) uses a static permittivity of 24 to 72 by axis. Of two sites it is on the one that is lowest at a charge of −2, by 0.61 eV in PBEsol. Its other charges were started only there, and on another site its levels may differ.", "Each charge's spin was chosen at a k-point that splits degenerate levels, and in PBEsol unless another came close there, so a higher one may be the true one. Only the nearest neighbours are listed, so longer bonds may be left out.", "The remaining notes are on the crystal's structure and ground state.", "With spin–orbit coupling a gap in r²SCAN+rVV10 is usually too narrow, so it needn't be nearer the real one than the gap without."], "caution": "Some of these results are doubtful; see the notes after them.", "structure": {"cell": {"a": 15.418, "b": 4.139, "c": 7.21, "beta": 116.27}, "sites": [["Sc", "4i", 0.2596, 0, 0.2782], ["Ge", "2a", 0, 0, 0], ["Te", "4i", 0.1211, 0, 0.4554], ["Te", "4i", 0.3653, 0, 0.0242]], "relaxed_in": "r²SCAN+rVV10", "starting_structure": "a calculated one from the Alexandria database"}, "values": {"host_band_gap_eV": 0.8, "stable_charges": [2, 0, -1, -2], "further_charges_may_be_stable": true, "transition_levels": [{"charges": "+2/0", "above_valence_band_eV": null, "below_conduction_band_eV": null}, {"charges": "0/-1", "above_valence_band_eV": null, "below_conduction_band_eV": null}, {"charges": "-1/-2", "above_valence_band_eV": null, "below_conduction_band_eV": null}]}, "ground_state": {"method": "r²SCAN+rVV10", "program": "our DFT code", "energy_above_hull_meV_per_atom": 52, "magnetic_order": "none"}, "notes_on_the_results": {"notes": ["VASP then ran HSE06 on five of the defect's structures and on the perfect cell, with the atoms held. Those are the states that were stable in r²SCAN or might become so, and the hybrid hasn't tested any other charge. The valence-band top is the perfect cell's highest level, moved by r²SCAN's step from its k-point to the true top, and the gap of 0.8 eV is HSE06's by our DFT code. These values leave out spin–orbit coupling, which narrows the ground state's gap by 0.12 eV.", "A carrier is widely spread in the hybrid. In so small a cell its exchange with itself and the size correction then make its level too deep, so that isn't settled. In our tests such acceptors came out 0.15 to 0.35 eV deeper than measured.", "As the Fermi level rises through the gap, the defect's charge goes from +2 to 0, then −1, then −2. (+2/0) isn't settled, and came out 0.18 eV above the valence-band top and 0.62 eV below the conduction-band bottom. It takes more than one electron at once, but there the charge +1 lies 0.08 eV higher, so near that a negative U isn't shown. (0/−1) isn't settled, and came out 0.19 eV above the valence-band top and 0.62 eV below the conduction-band bottom. (−1/−2) isn't settled, and came out 0.28 eV above the valence-band top and 0.52 eV below the conduction-band bottom.", "Counting from the valence-band top, the study from r²SCAN+rVV10's energies, in the same gap, has (+2/0) at 0.07 eV; (0/−1) at 0.11 eV; (−1/−2) at 0.12 eV.", "At a charge of −2, it has 2 Ge at 2.56 Å and 3 Sc at 2.75 to 2.85 Å, where Te had 3 Sc at 2.94 to 3.00 Å and 2 Ge at 2.99 Å. At a charge of −1, with one unpaired electron and 34% of the atoms' spin on three Ge, it has 2 Ge at 2.59 Å and 3 Sc at 2.77 to 2.87 Å, where Te had 3 Sc at 2.94 to 3.00 Å and 2 Ge at 2.99 Å. At a charge of 0, with two unpaired electrons and 31% of the atoms' spin on one Ge, it has 2 Ge at 2.65 Å and 3 Sc at 2.94 Å, where Te had 3 Sc at 2.94 to 3.00 Å and 2 Ge at 2.99 Å. At a charge of +2, it has 3 Sc at 2.63 to 3.00 Å and 2 Te at 2.84 to 2.87 Å, where Te had 3 Sc at 2.94 to 3.00 Å and 2 Ge at 2.99 Å (of which 2 Ge are now 3.92 to 4.00 Å away), and lies 1.1 Å off the site.", "At a charge of 0 and −1 a carrier has a wide orbital, which in so small a cell gains up to 0.08 eV too much by exchange with itself, so it may be bound that much less.", "That near the valence-band top, and at so high a charge, (+2/0) may not lie in the gap at all, given the error of the correction for the cell's size.", "In r²SCAN another spin lay about as low at a charge of 0. The hybrid wasn't run with that spin, so such a charge may be more stable than it seems here.", "The remaining notes are on the crystal's structure and ground state.", "In r²SCAN+rVV10, a gap as narrow as this crystal's is often half the real one, or less."], "on_the_method": {"known_error": "This sort of defect wasn't checked systematically, but donors' levels deeper than 0.1 eV were 0.3 eV from measured ones on average, and anion vacancies' 0.5 eV."}}, "run_times": {"this_property": ["Our DFT code, r²SCAN single point, 2 runs (7 atoms): 8 s (48 k-points) and 14 s (200 k-points) on 4 vCPUs.", "Our DFT code, r²SCAN single point with band energies, 3 runs (7 atoms, 135 k-points): from 15 s (bands at 205 k-points) to 39 s (bands at 52 k-points) on 4 vCPUs, summing to 74 s.", "Our DFT code, HSE06 single point with band energies (7 atoms, 80 k-points, bands at 5 k-points): 1.9 min on 16 vCPUs (AMD EPYC).", "Our DFT code, r²SCAN single point with band energies (7 atoms, 108 k-points, bands at 4 k-points): 11 s on 4 vCPUs (AMD EPYC).", "Our DFT code, r²SCAN DFPT Γ-point phonons, permittivity and Born charges with their ground state (7 atoms, 135 k-points, 525-point k-mesh for the density and further k-points of its own for the field's response): 1.7 min on 16 vCPUs (Intel Xeon).", "pydefect, finite-size charge corrections, 20 runs: 2 to 4 s each on 4 vCPUs (AMD EPYC), summing to 47 s.", "Its runs, timed or not, include those on the perfect crystal, and the semilocal search for the defect's structures."]}}